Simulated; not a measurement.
{"property": "core-level binding energies and their shifts (XPS)", "surface": "Si(110), with one H on each top Si atom", "species": "What this step leaves on the surface.", "step": "Ligand exchange on a hydrogen-ended face, on Si(110), with one H on each top Si atom: MoO₂Cl₂ binds at Si–H and loses Cl as HCl", "equation": "Si–H* + MoO₂Cl₂ → Si–MoO₂Cl* + HCl", "notation": "A star marks what is bound to the surface.", "molecules": ["MoO₂Cl₂, dichlorodioxomolybdenum", "HCl, hydrogen chloride"], "structure_from": "r²SCAN+rVV10 in our DFT code relaxed it, after a search with a learned potential. In that functional the step's energy is +0.81 eV, where a negative one is downhill. That doesn't show that the step occurs, and the product may have lower forms.", "series": ["Core levels after a step on several surfaces: MoO₂Cl₂ binds at X–H and loses Cl as HCl, changing the surface"], "slab": "The slab was cut from the bulk crystal, with 5 atomic layers and an H-capped back. The lowest layer and its H are held. Here its cell has 60 Si, 23 H, Mo, 2 O and Cl in all, on 1.25 nm², which makes 0.80 of the added species per nm².", "definition": "A binding energy is the energy that takes one electron out of that atom's core shell, with the other electrons relaxed and the nuclei held, as in the main line of an X-ray photoelectron spectrum (XPS). It counts from the clean face's vacuum level, with the substrate's own lines held where they are on the clean face, as spectra are aligned in practice. A measured spectrum counts from the sample's Fermi level, and so lies several eV lower, so it's the distances between the lines here, the substrate's included, that compare with one. A shift is this line less the other, so that a positive one is a higher binding energy. Its initial-state part is the change in the depth of the shell's Kohn–Sham level without a hole, and its final-state part is the rest, which is negative where the hole is better screened. Satellites, multiplets and vibrations are left out.", "method": "Plane-wave PAW DFT in VASP 6.6.1, in r²SCAN, HSE06 and PBEsol, all on that one structure, with a cutoff of 450 eV, real-space projectors, Gaussian smearing of 0.05 eV, a shifted 2×2 mesh, and the Coulomb kernel cut off across the vacuum. The PAW files are Si_GW, H, Mo_sv, O and Cl_GW. Each energy is the difference of two self-consistent total energies, with and without the hole (ΔSCF). The hole is spherical and has no spin, and the rest of the core is frozen. The runs have no spin. The electron leaves the slab. Our own classical correction turns the thin slab, with a hole in every cell, into a thick solid with one hole. It treats the hole as a charge in a layered dielectric (after Komsa and Pasquarello, Phys. Rev. Lett. 110, 095505, 2013), whose permittivity is the slab's own answer to a field in r²SCAN. With a hole the bands' fillings are held, with few or no empty bands, so VASP's warnings of too few bands and of their order are expected. The energy is minimised until a step gains under 3 meV, or for at most 16 steps (twice, if those still gain over 30), in PBEsol from the ground state's orbitals, and then in each other functional from the last one's. That aims at the state which grows out of the ground state, though where the hole pulls an empty level down, electrons can drift into it. HSE06 took one point of that mesh, plus r²SCAN's change from there to the whole mesh. Charges are Bader's, from critic2, and count the hole's own. They're only a rough guide to a shift, since a hole makes its atom's basin swell, and the border between two atoms of one element moves easily. So a species' gain of Bader electrons overstates what the hole draws from the slab, most of all where its atom is bonded to the surface. A bond here is a distance within about 0.4 Å of the sum of two covalent radii.", "scale": "", "known_errors": "Our lab check was on bare and ended faces of Si, Ge, diamond and SiC, small organic molecules on Si and Ge, and bare III–V faces. r²SCAN missed 31 measured shifts between two lines of one element in one sample by 0.12 eV on average, or 25% of their mean size (HSE06 by 0.12 eV and PBEsol by 0.14 eV), and by 0.6 at most, and had the right sign in 24 of the 25 of 0.2 eV or more. It missed 6 distances between lines of unlike elements by 0.17 eV on average, or 0.06% (HSE06 by 0.16 eV and PBEsol by 0.24 eV), and by 0.3 at most. In a change of those from one species or surface to another it missed by 0.23 eV, or 25% of the changes' mean size. That met our own marks. It had no case like this one, with such a species on this sort of substrate, so these values' errors may be larger. A transition metal's own line in a compound is less sure: r²SCAN missed 6 measured shifts of Ti, Cr, Fe and Co between gases by 0.45 eV on average, or 18% (HSE06 by 0.30 eV). The scale of Mo is set in a metallic crystal, and carries over to other materials less well. On such scales r²SCAN's binding energies of gases were off from measurements by -0.1 to +0.1 eV for Sn, -1.2 to -0.3 eV for Ti, -1.1 to -0.3 eV for Cr, +0.3 to +0.4 eV for Fe and +0.2 to +0.9 eV for Co (at most 0.3%), and no other element was tested. A distance between such a line and another element's has that error too, and shifts between like compounds should be surer. On the molecules by which we chose the PAW files, r²SCAN's shifts differed on average from those of all-electron PySCF, whose whole core relaxes, by 0.17 eV for Mo (3%; 4 molecules; 0.04 eV in the final-state part alone), 0.09 eV for Cl (3%; 7 molecules; 0.03 eV in the final-state part alone), 0.03 eV for O (2%; 8 molecules; 0.05 eV in the final-state part alone) and 0.18 eV for Si (7%; 6 molecules; 0.11 eV in the final-state part alone). In tests on a few insulators and semiconductors, a line moved by 0.03 eV on average and 0.16 at most with the holes twice as far apart, at the same coverage (21 holes, in PBEsol); by 0.03 eV on average and 0.10 at most with a thicker slab (9 holes, in PBEsol); by 0.01 eV on average and 0.08 at most with a finer k-mesh (15 holes, in PBEsol); by 0.03 eV on average and 0.13 at most with a cutoff of 600 eV and exact projectors (9 holes, in r²SCAN). No shift of a surface species from a free molecule was checked against measurements, and such a one also has the error of the face's vacuum level. The lines are for this coverage, and include the field of the species in the other cells. In three PBEsol tests outside metals, a quarter of the coverage moved a line by 0.14 to 0.37 eV, or 14 to 27% of the species' change to the vacuum level. A line also depends on its structure: bonds 0.02 Å shorter moved one molecule's Hf 4f by 0.22 eV.", "substrate": {"about": "Its own lines are of a hole on one atom near the clean slab's middle, which is only 4 Å under its outermost atoms, moved by their initial-state shifts to the mean of that element's atoms there.", "binding_energy_eV": {"Si 2p3/2": {"r²SCAN": 103.88, "HSE06": 103.96, "PBEsol": 104.03}}, "electronic_permittivity_in_the_slab's_middle_in_r²SCAN": 10.8, "change_of_the_vacuum_level_from_the_clean_face's_in_r²SCAN_eV": 0.4}, "lines": [{"line": "Mo 3d5/2", "atom": "Mo1", "which_is": "Mo in ClMoO2, bonded to 2 O and Cl, and to Si of the surface", "atoms_like_it_with_itself": 1, "bond_lengths_ang": {"O": [1.68, 1.68], "Cl": [2.26], "surface Si": [2.57]}, "height_over_the_clean_face's_outermost_heavy_atom_ang": 2.4, "doubt": "Its energy was slow to settle, probably as electrons drifted into a level that the hole pulls down. So every functional's value may include some or all of that transfer, and a measured line may be split, or lie higher. ", "binding_energy_eV": {"r²SCAN": 235.43, "HSE06": 236.07, "PBEsol": 235.11}, "shifts": [{"from": "free MoO2Cl2's Mo bonded to 2 O and 2 Cl", "eV": {"r²SCAN": -4.18, "HSE06": -4.2, "PBEsol": -4.04}, "initial-state_part_in_r²SCAN_eV": -1.24, "final-state_part_in_r²SCAN_eV": -2.94}], "in_r²SCAN": {"bader_charge_without_and_with_the_hole_e": [2.03, 1.61], "species'_gain_of_bader_electrons_with_the_hole": 0.85, "correction_for_the_hole's_images_already_included_eV": 2.32}}, {"line": "Cl 2p3/2", "atom": "Cl2", "which_is": "Cl in ClMoO2, bonded to Mo", "atoms_like_it_with_itself": 1, "bond_lengths_ang": {"Mo": [2.26]}, "height_over_the_clean_face's_outermost_heavy_atom_ang": 3.7, "doubt": "Its energy was slow to settle, probably as electrons drifted into a level that the hole pulls down. So every functional's value may include some or all of that transfer, and a measured line may be split, or lie higher. ", "binding_energy_eV": {"r²SCAN": 203.97, "HSE06": 204.03, "PBEsol": 203.96}, "shifts": [{"from": "free MoO2Cl2's Cl bonded to Mo", "eV": {"r²SCAN": -2.58, "HSE06": -2.56, "PBEsol": -2.61}, "initial-state_part_in_r²SCAN_eV": -0.7, "final-state_part_in_r²SCAN_eV": -1.88}], "in_r²SCAN": {"bader_charge_without_and_with_the_hole_e": [-0.51, 0.1], "species'_gain_of_bader_electrons_with_the_hole": 0.45, "correction_for_the_hole's_images_already_included_eV": 2.73}}, {"line": "O 1s", "atom": "O3", "which_is": "O in ClMoO2, bonded to Mo", "atoms_like_it_with_itself": 2, "bond_lengths_ang": {"Mo": [1.68]}, "height_over_the_clean_face's_outermost_heavy_atom_ang": 2.9, "doubt": "Its energy was slow to settle, probably as electrons drifted into a level that the hole pulls down. So every functional's value may include some or all of that transfer, and a measured line may be split, or lie higher. ", "binding_energy_eV": {"r²SCAN": 535.35, "HSE06": 535.41, "PBEsol": 535.45}, "shifts": [{"from": "free MoO2Cl2's O bonded to Mo", "eV": {"r²SCAN": -3.04, "HSE06": -3.03, "PBEsol": -3.01}, "initial-state_part_in_r²SCAN_eV": -0.76, "final-state_part_in_r²SCAN_eV": -2.28}], "in_r²SCAN": {"bader_charge_without_and_with_the_hole_e": [-0.79, -0.54], "species'_gain_of_bader_electrons_with_the_hole": 0.6, "correction_for_the_hole's_images_already_included_eV": 2.52}}, {"line": "Si 2p3/2", "atom": "Si4", "which_is": "surface Si bonded to 3 Si, and to Mo of the species", "atoms_like_it_with_itself": 1, "bond_lengths_ang": {"Si": [2.35, 2.36, 2.37], "species Mo": [2.57]}, "height_over_the_clean_face's_outermost_heavy_atom_ang": 0.0, "binding_energy_eV": {"r²SCAN": 103.96, "HSE06": 104.08, "PBEsol": 104.12}, "shifts": [{"from": "the substrate's own line", "eV": {"r²SCAN": 0.08, "HSE06": 0.13, "PBEsol": 0.09}, "initial-state_part_in_r²SCAN_eV": -0.02, "final-state_part_in_r²SCAN_eV": 0.1}], "in_r²SCAN": {"bader_charge_without_and_with_the_hole_e": [-0.25, -1.39], "correction_for_the_hole's_images_already_included_eV": 2.37}}], "agreement_of_the_functionals": {"shifts_whose_sign_they_agree_on": 3, "shifts_whose_sign_they_disagree_on": 0, "other_shifts_within_0.1_eV_of_zero_in_one_or_more": 1, "their_mean_span": "0.07 eV, or 3% of the shifts' mean size"}, "clean_face's_top_atoms'_binding_energies_in_r²SCAN_eV": ["Si bonded to H and 3 Si, 0.0 Å deep: 104.13", "Si bonded to 4 Si, 1.9 Å deep: 103.92"], "structure": {"about": "In Å, with z along the outward normal. The atoms with lines are numbered, and the rest of the species and the slab's nearest atoms follow.", "cell_ang": [[11.531, 0.0, 0.0], [0.0, 10.872, 0.0], [0.0, 0.0, 23.0]], "atoms": ["Mo1 0.00 0.00 0.00", "Cl2 1.61 1.03 1.21", "O3 -1.56 0.39 0.50", "Si4 0.01 0.83 -2.43", "O 0.16 -1.68 0.01", "Si -1.90 2.19 -2.45", "Si 0.03 -0.57 -4.33", "Si 1.96 2.18 -2.44", "H 2.10 -2.41 -1.24", "H -2.00 -2.40 -1.23", "H -3.80 -0.05 -1.22", "H -1.88 3.06 -1.24", "H 1.94 3.06 -1.24", "Si 1.99 -3.29 -2.44", "H 3.86 -0.05 -1.22", "Si -1.91 -3.28 -2.43"]}, "run_times": ["the ground state of a slab in VASP, in PBEsol and then r²SCAN, with its answer to a field (87 atoms): 476 s on 16 vCPUs (AMD EPYC).", "the ground state of a slab in VASP, in PBEsol and then r²SCAN and then HSE06 (87 atoms): 642 s on 16 vCPUs (AMD EPYC).", "a core hole of a slab in VASP, in PBEsol and then r²SCAN, 4 runs (87 atoms): 252 to 425 s each on 16 vCPUs (AMD EPYC, Intel Xeon).", "a core hole of a slab in VASP, in PBEsol and then r²SCAN and then HSE06, 4 runs (87 atoms): 428 to 666 s each on 16 vCPUs (AMD EPYC)."]}